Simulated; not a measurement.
{"formula": "Sr3ScP3", "space_group": "P2_1/c", "property": "point defect", "of": {"defect": "Sr vacancy", "site": ["Sr", "4e", 0.3125, 0.7356, 0.79]}, "method": {"name": "HSE06 supercell at one k-point, with the atoms held where r²SCAN+rVV10 left them after a search in PBEsol, and corrected for its size", "program": "VASP 6.6.1, with our DFT code for the band gap and the permittivities, and pydefect 0.10.1 for the correction", "known_error": "This sort of defect wasn't checked systematically, but donors' levels deeper than 0.1 eV were 0.3 eV from measured ones on average, and anion vacancies' 0.5 eV; it binds localised holes less deeply than our study in r²SCAN, by up to 2 eV in the widest gaps."}, "notes": ["Charges from +4 to −2 were calculated, in a supercell of 56 atoms whose images lie 11.6 Å apart. There, at one mean-value k-point, away from Γ, VASP relaxed 32 defect structures with PBEsol, and then, with r²SCAN+rVV10, the best at each charge that the defect held. A relaxation stops, often at its first step in the second functional, once it is predicted to gain under 4 meV more in the first or 8 meV in the second, and that gain is counted. One that runs out of steps may have up to 50 meV left. The size correction (after Kumagai and Oba) uses a static permittivity of 13.9 to 14.9 by axis. Of three sites it is on the one that is lowest at a charge of −2, by 0.29 and 0.55 eV in PBEsol. Its other charges were started only there, and on another site its levels may differ.", "Only the nearest neighbours are listed, so longer bonds may be left out.", "The remaining notes are on the crystal's structure and ground state.", "The gap in r²SCAN+rVV10 is typically 20 to 30% too narrow, by our tests."], "caution": "Some of these results are doubtful; see the notes after them.", "values": {"host_band_gap_eV": 2.35, "stable_charges": [3, 2, -2], "further_charges_may_be_stable": true, "transition_levels": [{"charges": "+3/+2", "above_valence_band_eV": 0.33, "below_conduction_band_eV": 2.02}, {"charges": "+2/-2", "above_valence_band_eV": 0.75, "below_conduction_band_eV": 1.6}]}, "structure": {"cell": {"a": 8.717, "b": 7.664, "c": 12.157, "beta": 96.72}, "sites": [["Sr", "4e", 0.0901, 0.1666, 0.1269], ["Sr", "4e", 0.3125, 0.7356, 0.79], ["Sr", "4e", 0.4008, 0.2336, 0.9201], ["Sc", "4e", 0.1716, 0.5882, 0.0486], ["P", "4e", 0.0842, 0.0584, 0.3644], ["P", "4e", 0.2584, 0.6068, 0.5131], ["P", "4e", 0.3805, 0.0766, 0.6636]], "relaxed_in": "r²SCAN+rVV10", "starting_structure": "a calculated one from the Alexandria database"}, "ground_state": {"method": "r²SCAN+rVV10", "program": "our DFT code", "energy_above_hull_meV_per_atom": 33, "magnetic_order": "none"}, "notes_on_the_results": {"notes": ["VASP then ran HSE06 on seven of the defect's structures and on the perfect cell, with the atoms held. Those are the states that were stable in r²SCAN or might become so, and the hybrid hasn't tested any other charge. The valence-band top is the perfect cell's highest level, moved by r²SCAN's step from its k-point to the true top, and the gap of 2.3 eV is HSE06's by our DFT code.", "As the Fermi level rises through the gap, the defect's charge goes from +3 to +2, then −2. (+3/+2) lies 0.33 eV above the valence-band top and 2.02 eV below the conduction-band bottom. (+2/−2) lies 0.75 eV above the valence-band top and 1.60 eV below the conduction-band bottom. It takes more than one electron at once (negative U), and there the charge +1 lies 0.53 eV higher, 0 lies 0.55 eV higher and −1 lies 0.16 eV higher.", "Counting from the valence-band top, the study from r²SCAN+rVV10's energies, in the same gap, has (+3/+2) at 0.34 eV; (+2/−1) at 0.69 eV; (−1/−2) at 0.73 eV. That study's energy at a charge of −1 isn't plain r²SCAN's, whose self-interaction tends to spread a carrier. The trapped hole's energy is taken from its orbital, as calculated in the same structure without that carrier.", "At a charge of −2, its 5 nearest P (at first 2.93 to 3.49 Å away) move by 0.1 to 0.3 Å outwards, and its nearest Sc (at first 3.33 Å away) moves about 0.2 Å inwards. At a charge of +2, one P atom nearby moves 2.6 Å, into the empty site, and then has 2 P at 2.24 to 2.27 Å. At a charge of +3, with one unpaired electron and 48% of the atoms' spin on one P, one P atom nearby moves 2.7 Å, into the empty site, and then has 2 P at 2.17 to 2.20 Å.", "With self-interaction taken out, the study in r²SCAN traps a hole 0.73 eV from the valence-band top, at a charge of −1. Methods can differ by half an eV or more on such a carrier, even on one structure.", "At a charge of +2 at least one starting structure didn't settle, or rearranged the whole cell, and is left out. At a charge of 0 or above, the vacancy's holes can bond the anions around it in many ways. So further starting structures brought those anions together, or moved one towards the empty site. The most promising new structures, if any, were also relaxed in r²SCAN+rVV10, and count where it finds them clearly lower. A still lower one isn't ruled out.", "The study in r²SCAN has these doubts, which the hybrid hasn't tested. With the Fermi level at the valence-band top, Sc on Sr's site and a distant vacancy of Sc together cost 2.2 eV less, so there this vacancy may turn into such a pair.", "The remaining notes are on the crystal's structure and ground state.", "The crystal lies 33 meV per atom above another structure of this formula, one built by analogy with a form of Sr₃InP₃, in space group Pnma."]}, "run_times": {"this_property": ["Our DFT code, r²SCAN single point (28 atoms, 18 k-points): 25 s on 4 vCPUs (Intel Xeon).", "Our DFT code, r²SCAN single point (28 atoms, 48 k-points): 15 s on 16 vCPUs (AMD EPYC).", "Our DFT code, r²SCAN single point with band energies, 4 runs (28 atoms): from 14 s (18 k-points, bands at 24 k-points) to 28 s (18 k-points, bands at 58 k-points) on 16 vCPUs, summing to 77 s.", "Our DFT code, HSE06 single point with band energies (28 atoms, 12 k-points, bands at 3 k-points): 4.4 min on 32 vCPUs (Intel Xeon).", "Our DFT code, r²SCAN DFPT Γ-point phonons, permittivity and Born charges with their ground state (28 atoms, 18 k-points, further k-points of its own for the field's response): 5.0 min on 16 vCPUs (Intel Xeon).", "pydefect, finite-size charge corrections, 44 runs: 2 to 8 s each on 4 vCPUs, summing to 2.1 min.", "Its runs, timed or not, include those on the perfect crystal, and the semilocal search for the defect's structures."]}}